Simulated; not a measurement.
{"formula": "Ba5Ga5Sn", "space_group": "P-6m2", "property": "pair of antisites", "of": {"defect": "Ga and Sn on each other's sites", "charge": 0}, "method": {"name": "r²SCAN supercell, relaxed in a fixed cell", "program": "dft", "known_error": "It wasn't checked against measurement; in our tests larger cells changed it by up to 0.52 eV, and may change it by more where the two atoms aren't neighbours or leave their sites."}, "notes": ["Two nearby atoms of unlike elements, from among Ba, Ga and Sn, were exchanged in a supercell of 66 atoms that repeats every 10.5 Å, and all atoms were relaxed in the fixed cell.", "An element's sites are numbered in the order in which the structure lists them.", "The values leave out spin–orbit coupling."], "structure": {"cell": {"a": 6.06, "c": 10.848}, "sites": [["Ba", "1a", 0, 0, 0], ["Ba", "2h", "1/3", "2/3", 0.3316], ["Ba", "2i", "2/3", "1/3", 0.2055], ["Ga", "2g", 0, 0, 0.3352], ["Ga", "3k", 0.8133, 0.1867, 0.5], ["Sn", "1c", "1/3", "2/3", 0]], "relaxed_in": "r²SCAN", "starting_structure": "a calculated one from the Materials Project"}, "values": {"energy_to_exchange_two_nearby_atoms_eV": 1.12}, "ground_state": {"method": "r²SCAN", "program": "dft", "energy_above_hull_meV_per_atom": 10, "magnetic_order": "none"}, "notes_on_the_results": {"notes": ["The cheapest pair is Ga1–Sn (5.05 Å), whose exchange takes 1.12 eV.", "The mean distance to the atoms that were nearest to each site goes from 2.65 to 2.83 Å with Sn on Ga1's site (3 Ga) and from 3.54 to 3.45 Å with Ga on Sn's site (5 Ba, which end at 3.39 to 3.55 Å). The only distance that shortens by 0.4 Å or more, to under 3.6 Å, is Ga–Ga, from 3.57 to 3.04 Å.", "The swap is set against the supercell relaxed without it, which lies 0.05 eV under the undistorted crystal. A learned potential (PET-OMat) gave DFT its first guesses, and found no other low minimum by pushing the atoms around this pair, leaving aside any in which it goes back. Also relaxed: Ga2–Sn (6.22 Å), 0.21 eV higher; Ba1–Ga1 (3.64 Å), 1.18 eV higher; Ba2–Ga1 (3.50 Å), 1.81 eV higher; Ba2–Ga2 (3.54 Å), 1.84 eV higher; Ba2–Ga2 (5.36 Å) from a pushed guess, 1.90 eV higher; another Ba2–Ga2 (5.36 Å) from a pushed guess, 1.90 eV higher; Ba2–Ga1 (5.03 Å), 1.95 eV higher; Ba2–Ga2 (5.36 Å) from its first guess, 2.18 eV higher; another Ba2–Ga2 (5.36 Å) from its first guess, 2.18 eV higher. Part of that comparison is only on the relaxation's coarser k-points. Further pairs were relaxed only with that potential, which puts Ba3–Ga1 (3.77 Å), Ba3–Ga2 (3.55 Å), Ba1–Sn (3.50 Å) and 3 more higher, though it can misrank them."]}, "run_times": {"this_property": ["The learned potential PET-OMat, relaxations of a supercell with an antisite pair, 2 runs (66 atoms): 49 s (3 defect positions) and 1.8 min (11 defect positions) on 16 vCPUs (AMD EPYC).", "r²SCAN relaxation in a fixed cell, 10 runs (66 atoms, 18 k-points): from 78 s (6 steps) to 7.3 min (12 steps) on 16 vCPUs (Intel Xeon), summing to 38 min.", "r²SCAN single point, 6 runs: from 13 s (11 atoms, 648 k-points) to 9.4 min (66 atoms, 108 k-points) on 16 vCPUs (Intel Xeon), summing to 36 min.", "r²SCAN single point (11 atoms, 108 k-points): 21 s on 4 vCPUs (Intel Xeon).", "Together these used 20 vCPU-hours.", "Its runs, timed or not, include those on the perfect crystal."]}}